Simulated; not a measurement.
{"formula": "Zr2CBi2", "space_group": "R-3m", "property": "relaxed structure and formation energy", "method": {"name": "r²SCAN+rVV10", "program": "dft", "known_error": "On layered crystals in our tests, it missed measured formation enthalpies by 0.08 eV per atom and volumes by 1.9% on average. Its competing phases and elements may have used one too. Put on one zero, their energies agreed within 0.13 meV per atom in nine of ten, but about one magnetic run in fifty ended in another state."}, "notes": ["A learned potential took the relaxation's first steps, and DFT finished it. No distortion of lower symmetry was looked for, except any that an order of spins or orbitals brings, so the crystal may be unstable against one.", "The values with spin–orbit coupling rest on a further run, with no atom moved. All the others leave it out.", "The hull is built from a list of measured and predicted phases of these elements, in the same method. Most of those were relaxed by a learned potential and then loosely by DFT, which in a few left the potential's cell as it was.", "In our tests the cohesive energies of 22 transition metals missed by 0.4 eV per atom on average, and a compound carries its elements' errors in proportion.", "Without spin–orbit coupling, which lowers free atoms of Tl, Pb, Bi and Po, the cohesive energy is too high.", "The states at the Fermi level are averaged over about 0.1 eV."], "caution": "Some of these results are doubtful; see the notes after them.", "structure": {"cell": {"a": 3.404, "c": 33.847}, "sites": [["Zr", "6c", 0, 0, 0.3699], ["C", "3a", 0, 0, 0], ["Bi", "6c", 0, 0, 0.2226]], "relaxed_in": "r²SCAN+rVV10", "before_relaxation": {"source": "a calculated one from the Alexandria database", "space_group": "C2/m", "cell": {"a": 5.914, "b": 3.414, "c": 12.19, "beta": 100.37}, "sites": [["Zr", "4i", 0.2952, 0, 0.8972], ["C", "2a", 0, 0, 0], ["Bi", "4i", 0.4519, 0, 0.3196]]}}, "values": {"formation_energy_eV_per_atom": -0.676, "energy_above_hull_meV_per_atom": 9, "cohesive_energy_eV_per_atom": 5.63, "band_gap_eV": 0.0, "states_at_fermi_level_per_eV_per_atom": 0.32, "unenhanced_sommerfeld_coefficient_mJ_per_K2_per_mol_of_atoms": 0.76, "density_g_per_cm3": 8.98, "volume_Å3_per_atom": 22.64, "magnetic_order": "none", "formation_energy_with_spin_orbit_eV_per_atom": -0.668, "band_gap_with_spin_orbit_eV": 0.0, "states_at_fermi_level_with_spin_orbit_per_eV_per_atom": 0.3, "dimensions_of_bonding": 2, "is_polar": false, "nearest_neighbours_Å": {"Zr–C": 2.32, "Zr–Bi": 3.19}, "neighbours": {"Zr": "3 C at 2.32 Å, 9 Zr (3 at 3.16 and 6 at 3.40 Å) and 3 Bi at 3.19 Å", "C": "6 Zr at 2.32 Å [CZr₆ octahedron, angles 86 to 94°]", "Bi": "3 Zr at 3.19 Å and 6 Bi at 3.40 Å"}, "lowest_mixture_of_other_formulas": [{"formula": "Zr3C2Bi2", "space_group": "R-3m", "share_of_atoms": 0.7, "formation_energy_eV_per_atom": -0.812, "structure_is_from": "our own calculations"}, {"formula": "ZrBi2", "space_group": "Pnnm", "share_of_atoms": 0.3, "formation_energy_eV_per_atom": -0.387, "structure_is_from": "the Materials Project"}], "energy_above_that_mixture_meV_per_atom": 9}, "notes_on_the_results": {"notes": ["The crystal's relaxation moved far from the starting structure.", "The crystal's relaxation began in space group C2/m with 5 atoms in the primitive cell, and ended within 0.03 Å of the higher symmetry of space group R-3m.", "Through its 3 C, Zr shares edges with 3 Zr, and corners with 9 Zr (Zr–C–Zr 94 to 180°). That count leaves out Bi.", "The strongest bonds, judged by their lengths, form layers, and the shortest contact between those is Bi–Bi at 4.26 Å.", "The formation energy is relative to ω-Zr (lower in r²SCAN+rVV10 than its usual form), graphite and rhombohedral Bi.", "No other structure of this formula was found to lie lower.", "No lower state came from starting with parallel spins."]}, "run_times": {"relaxation_and_ground_state": ["The learned potential PET-MAD, first guess at the structure, which DFT may not use (5 atoms): 11 s on 4 vCPUs (Intel Xeon).", "r²SCAN+rVV10 single point, 4 runs (5 atoms): from 9 s (80 k-points, spin-polarised) to 13 s (300 k-points, light settings) on 4 vCPUs, summing to 43 s.", "r²SCAN+rVV10 relaxation (5 atoms, 363 k-points, 10 steps): 24 s on 16 vCPUs (Intel Xeon).", "r²SCAN+rVV10 relaxation, 2 runs (5 atoms, 6 steps): 20 s (363 k-points) and 40 s (768 k-points) on 4 vCPUs (Intel Xeon 6975P-C).", "r²SCAN+rVV10 single point with band energies (5 atoms, 432 k-points, bands at 514 k-points): 17 s on 4 vCPUs (Intel Xeon 6975P-C).", "r²SCAN+rVV10 single point with density of states (5 atoms, 200 k-points, 1,600-point k-mesh for the density of states): 12 s on 4 vCPUs (AMD EPYC 9R45).", "r²SCAN+rVV10+SOC single point with density of states (5 atoms, 200 k-points, 1,600-point k-mesh for the density of states): 13 s on 16 vCPUs (AMD EPYC).", "Together these used 19 vCPU-minutes."]}}